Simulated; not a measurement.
{"formula": "Sc3TaO7", "space_group": "C222_1", "property": "relaxed structure and formation energy", "method": {"name": "r²SCAN", "program": "dft", "known_error": "On oxides and halides in our tests, it missed measured formation enthalpies by 0.07 eV per atom and volumes by 1% on average. Its competing phases and elements may have used any of our builds. Put on one zero, their energies agreed within 0.13 meV per atom in nine of ten, but about one magnetic run in fifty ended in another state."}, "notes": ["A learned potential took the relaxation's first steps, and DFT finished it. No distortion of lower symmetry was looked for, except any that an order of spins or orbitals brings, so the crystal may be unstable against one.", "The values with spin–orbit coupling rest on a further run, with no atom moved. All the others leave it out.", "The hull is built from a list of measured and predicted phases of these elements, in the same method. Most of those were relaxed by a learned potential and then loosely by DFT, which in a few left the potential's cell as it was.", "In our tests the cohesive energies of 22 transition metals missed by 0.4 eV per atom on average, and a compound carries its elements' errors in proportion.", "A label such as Sc1 counts that element's sites, in the structure's order.", "The formation energy is relative to hcp Sc (ferromagnetic in r²SCAN, unlike the real metal; the moments lower that metal by about 40 meV per Sc atom), bcc Ta and O₂ molecules.", "In a wide-gap oxide of Ti, V, Nb, Ta, Mo or W, the gap in r²SCAN is typically 0 to 15% below the measured edge of absorption, by our tests."], "structure": {"cell": {"a": 7.227, "b": 10.016, "c": 7.079}, "sites": [["Sc", "4a", 0.0466, 0, 0], ["Sc", "8c", 0.2302, 0.2649, 0.2396], ["Ta", "4a", 0.5034, 0, 0], ["O", "4b", 0, 0.1453, 0.25], ["O", "4b", 0, 0.417, 0.25], ["O", "4b", 0, 0.8743, 0.25], ["O", "8c", 0.1805, 0.367, 0.943], ["O", "8c", 0.2148, 0.3749, 0.5269]], "relaxed_in": "r²SCAN", "before_relaxation": {"source": "a guess, made by putting other elements into another crystal's structure, and relaxing or resizing it with learned potentials", "space_group": "C222_1", "cell": {"a": 7.249, "b": 10.01, "c": 7.063}, "sites": [["Sc", "4a", 0.0466, 0, 0], ["Sc", "8c", 0.2304, 0.2639, 0.2399], ["Ta", "4a", 0.5047, 0, 0], ["O", "4b", 0, 0.1441, 0.25], ["O", "4b", 0, 0.4165, 0.25], ["O", "4b", 0, 0.8735, 0.25], ["O", "8c", 0.1818, 0.3667, 0.9457], ["O", "8c", 0.2134, 0.3755, 0.5286]]}}, "values": {"formation_energy_eV_per_atom": -3.557, "energy_above_hull_meV_per_atom": 95, "cohesive_energy_eV_per_atom": 7.19, "band_gap_eV": 3.97, "gap_is_direct": false, "least_direct_gap_eV": 4.1, "density_g_per_cm3": 5.55, "volume_Å3_per_atom": 11.65, "magnetic_order": "none", "formation_energy_with_spin_orbit_eV_per_atom": -3.557, "band_gap_with_spin_orbit_eV": 3.94, "least_direct_gap_with_spin_orbit_eV": 4.07, "dimensions_of_bonding": 3, "is_polar": false, "nearest_neighbours_Å": {"Ta–O": 1.89, "Sc–O": 2.05}, "neighbours": {"Sc1": "8 O (6 at 2.14 to 2.32 and 2 at 2.99 Å)", "Sc2": "7 O at 2.05 to 2.36 Å", "Ta": "6 O (2 at 1.89, 2 at 1.96 and 2 at 2.02 Å) [TaO₆ octahedron, angles 78 to 100°]", "O1": "4 Sc (2 at 2.05 and 2 at 2.32 Å, the nearest two 109° apart)", "O2": "2 Ta at 1.96 Å (130° apart) and 2 Sc at 2.26 Å", "O3": "4 Sc (2 at 2.20 and 2 at 2.24 Å)", "O4": "1 Ta at 1.89 Å and 3 Sc (1 at 2.06, 1 at 2.36 and 1 at 2.99 Å)", "O5": "1 Ta at 2.02 Å and 3 Sc (1 at 2.09, 1 at 2.14 and 1 at 2.32 Å)"}, "shortest_distances_of_other_pairs_Å": {"Sc–Ta": 3.3, "Sc–Sc": 3.33, "Ta–Ta": 3.54}, "lowest_mixture_of_other_formulas": [{"formula": "ScTaO4", "space_group": "P2/c", "share_of_atoms": 0.545, "formation_energy_eV_per_atom": -3.481, "structure_is_from": "the Materials Project"}, {"formula": "Sc2O3", "space_group": "Ia-3", "share_of_atoms": 0.455, "formation_energy_eV_per_atom": -3.857, "structure_is_from": "the Materials Project"}], "energy_above_that_mixture_meV_per_atom": 95}, "notes_on_the_results": {"notes": ["Through its 8 O, Sc1 shares edges with 10 Sc and 2 Ta. Through its 7 O, Sc2 shares edges with 7 Sc and 2 Ta, and corners with 1 Sc and 2 Ta. Through its 6 O, Ta shares edges with 6 Sc, and corners with 4 Sc and 2 Ta (Ta–O–Ta 130°).", "Learned potentials relaxed some other structures of this formula and put them higher, and DFT didn't calculate them, so one may still be lower. The nearest are in space groups Cmcm and Cmme, and are estimated to lie about 10 and 90 meV per atom higher.", "The relaxed crystal is itself among the listed phases, one built by analogy with a form of Y₃TaO₇.", "No moments survive from a start with parallel spins.", "The band gap is indirect, from the zone-boundary point k = (0, 1, 0) to Γ. The least direct gap lies at a point near k = (0.09, 0, 0). Here k is in the reciprocal axes of the conventional cell."]}, "run_times": {"relaxation_and_ground_state": ["The learned potential PET-MAD, first guess at the structure, which DFT may not use (22 atoms): 18 s on 4 vCPUs (AMD EPYC).", "r²SCAN single point, 3 runs (22 atoms): from 19 s (36 k-points) to 26 s (150 k-points) on 4 vCPUs (AMD EPYC), summing to 70 s.", "r²SCAN relaxation (22 atoms, 48 k-points, 6 steps): 11 s on 16 vCPUs (AMD EPYC).", "r²SCAN single point with band energies (22 atoms, 48 k-points, bands at 54 k-points): 15 s on 16 vCPUs (AMD EPYC).", "r²SCAN single point with band energies, 2 runs (22 atoms, 48 k-points): 22 s (bands at 8 k-points) and 22 s (bands at 7 k-points) on 4 vCPUs (AMD EPYC).", "r²SCAN+SOC single point with band energies (22 atoms, 36 k-points, bands at 12 k-points): 26 s on 16 vCPUs (AMD EPYC).", "Together these used 23 vCPU-minutes."]}}